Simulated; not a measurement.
{"formula": "ZnFeI4", "space_group": "I-4", "property": "electric field gradients and quadrupole couplings", "method": {"name": "r²SCAN+U+rVV10 (U = 2.5 eV on Fe)", "program": "dft", "known_error": "In our tests on 74 crystals, none a known magnet or with a U, 83 quadrupole couplings lay typically 10% from the measured ones, but small ones can be far off, and in four salts with nearly degenerate d orbitals Fe's Mössbauer splittings were mostly 1.6 to 3 times too large."}, "notes": ["The gradients are for atoms at rest. Vzz is the tensor's principal value of largest size. A coupling is the size of eQVzz/h, for the isotope's tabulated quadrupole moment Q (Stone, IAEA, INDC(NDS)-0833, 2021).", "Spin–orbit coupling is left out, which can move the gradients at and beside I. In our tests it moved some heavy elements' by next to nothing, and Bi's in Bi₂Se₃ by over half.", "The gradients are those of the magnetic state, whose order, uneven filling of the orbitals or slight distortion can give a site a gradient or an asymmetry that the structure's symmetry forbids. Where it makes a site's atoms differ, the largest is given. An NQR line leaves out the hyperfine field of that order, which would split it.", "The remaining notes are on the crystal's structure and ground state.", "In our tests on five chlorides and bromides, the gap in r²SCAN with a U was up to 1.5 eV too narrow.", "With spin–orbit coupling a gap in r²SCAN+U+rVV10 is usually too narrow, so it needn't be nearer the real one than the gap without.", "r²SCAN+U+rVV10 can choose the wrong magnetic order, or give one to a crystal that really has none."], "caution": "Some of these results are doubtful; see the notes after them.", "values": {"sites": {"Zn": {"Vzz_1e21_V_per_m2": 0.057, "asymmetry": 0.02, "isotope": "67Zn", "quadrupole_coupling_size_MHz": 0.169, "highest_NQR_line_MHz": 0.051}, "Fe": {"Vzz_1e21_V_per_m2": 19.3, "asymmetry": 0.0}, "I": {"Vzz_1e21_V_per_m2": -33.0, "asymmetry": 0.83, "Vzz_axis": "at 89° to its shortest bond (to Zn)", "isotope": "127I", "quadrupole_coupling_size_MHz": 549, "highest_NQR_line_MHz": 149}}}, "structure": {"cell": {"a": 6.107, "c": 11.84}, "sites": [["Zn", "2a", 0, 0, 0], ["Fe", "2c", 0, 0.5, 0.25], ["I", "8g", 0.2558, 0.2471, 0.1234]], "relaxed_in": "r²SCAN+U+rVV10 (U = 2.5 eV on Fe)", "starting_structure": "a calculated one from the Alexandria database"}, "ground_state": {"method": "r²SCAN+U+rVV10", "program": "dft", "energy_above_hull_meV_per_atom": 23, "magnetic_order": "antiferromagnetic"}, "notes_on_the_results": {"notes": ["By Löwdin's projections, I's p orbital along the axis of Vzz holds 1.96 electrons, and the two across it 1.78 each on average. These counts move charge from anions to cations, so they compare only between sites with like neighbours, and to about 0.03 electron. In our tests an imbalance of under 0.2 electron followed the gradient poorly.", "Where the asymmetry is near 1, Vzz's sign and axis say little.", "The remaining notes are on the crystal's structure and ground state.", "The electrons with a U may settle in several states, and this is the lowest that a search found in this cell."]}, "run_times": {"this_property": ["r²SCAN+U+rVV10 single point with electric field gradients (12 atoms, 108 k-points, spin-polarised): 90 s on 16 vCPUs (Intel Xeon).", "r²SCAN+U+rVV10 single point (12 atoms, 108 k-points, spin-polarised): 3.2 min on 16 vCPUs (Intel Xeon).", "Together these used 75 vCPU-minutes."]}}